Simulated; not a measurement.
{"conductor": "NiAl (CsCl type)", "space_group": "Pm-3m (221)", "shape": "a free-standing wire along [110]", "atoms_in_the_bare_cut's_repeat": "Al3Ni3", "nominal_diameter_nm_at_r²SCAN's_lattice": 0.47, "series": ["The wires of NiAl (CsCl type) along [110]"], "about": "The ballistic conductance counts the channels that are open along the current, with the atoms at rest. It's the most that this perfect periodic structure could pass, with ideal contacts, and isn't a resistivity: a real line conducts far less once it's longer than a mean free path, and roughness can scatter its surface's states most.", "method": "Plane-wave PAW DFT in VASP, in r²SCAN, PBEsol and RPBE, at 450 eV, with the datasets Al and Ni, about 11 Å of vacuum and no dipole correction. The structure is r²SCAN's, and in PBEsol and RPBE it's scaled evenly to that method's own bulk volume, without being relaxed again. The self-consistent run, which gives the work function, has a Gaussian smearing of 0.06 eV, and k-points that span 60 Å or more. In its fixed potential we took the bands and their slopes at 64 k-points in r²SCAN, on a mesh that is 4 times as fine near the Fermi level. Our own script then continued each level linearly across its cell of that mesh, found the chemical potential at 300 K, and averaged the number of open channels over the electrons' energies. The bulk's values are calculated likewise, along the same direction. The nominal diameter and cross-section are those of a cylinder that holds the conductor's atoms at the bulk's mean volume for an atom. The excess energy is at 0 K, over as much of the bulk crystal as its atoms make. 1 fΩ m² is 10⁻¹⁵ Ω m², and one quantum is 77.5 µS.", "structure_found_by": "Of the round cuts of about this diameter through the crystal, we took the one that breaks the fewest bonds for its girth and keeps near the formula, by a count of bonds and not by DFT. It keeps r²SCAN's bulk lattice along its axis, in the shortest repeat. PBEsol relaxed all its atoms, both as cut and from a shaken start with no symmetry. The shaken one ended no lower, to within 4 meV, so r²SCAN then relaxed the other. Longer repeats and other packings weren't searched, so it needn't be the lowest form, and a real wire might reconstruct or break up. r²SCAN's relaxation has 0.1 eV of smearing, and k-points that span 40 Å or more. With those it also tried a start with parallel moments and one with mixed signs. The cell is 0.015 eV lower with moments, so it was relaxed again with them, and the other methods start from those. Each method's final run also started from larger moments, whose state is taken, with no further relaxation, if it's over 3 meV lower. r²SCAN was also searched again with its final run's settings, from parallel and mixed moments, and the lowest settled state is taken if it's over 3 meV lower, in that method alone and with no further relaxation. Another magnetic order may be lower still.", "tests": "Our sums gave free electrons' exact conductance within 1% in one, two and three dimensions, but they can miscount at a node or a small gap, usually upwards, unless the mesh there is very fine. Several metals' bulk conductances are within about 1% of those that a second code, our DFT code, gave by another method, and CoSi's and CuAl2's within 3%. A finer mesh moved most tested bulks' by at most about 1%. In six wires, of Cu, Ru, Mo, NiAl, CoSi and NbAs, a cutoff of 600 eV, 5 Å more vacuum or denser k-points in the self-consistent run moved r²SCAN's conductance by at most 1.3%, its excess energy by 0.2% and its work function by 0.09 eV (2%). Two other settings matter more. ", "lab_check": "The conductance hasn't been checked against measurements. The work functions missed our check, on 24 clean faces of ten elements, in films of 1.5 nm or more, against Derry, Kern and Worth's recommended values (as arXiv:1902.07811 quotes them). On average r²SCAN's were 0.28 eV (5.9%) off, PBEsol's 0.20 eV (4.2%) and RPBE's 0.41 eV (8.7%), mostly too low, where our mark was 5%. Their changes between faces were 38 to 43% off, against a mark of 35%, though about 89% had the right sign.", "doubts": ["Some of these results are doubtful; see the notes after them."], "results": {"r²SCAN": {"ballistic_conductance_along": {"[110]": {"in_quanta_of_2e2_over_h": 2.97, "per_area_of_the_cross_section_per_fOhm_m2": 1.33, "the_bulk's_per_fOhm_m2": 1.03, "over_the_bulk's": 1.29, "quanta_with_the_chemical_potential_shifted_by_eV": {"-0.2": 3.07, "-0.1": 3.34, "+0.1": 3.22, "+0.2": 3.77}, "percent_in_the_up_spin": 64, "conductivity_over_the_bulk's_if_all_states_had_one_lifetime": 1.33}}, "density_of_states_at_the_chemical_potential_per_eV_and_atom_of_the_conductor": 0.467, "the_bulk's_density_of_states": 0.391, "work_function_eV": 4.12, "excess_energy_eV_per_atom": 1.604, "excess_energy_per_nominal_surface_J_m2": 2.58, "moments_in_the_atoms'_spheres_muB": {"least": 0.0, "most": 0.19, "sum": 0.39}}, "PBEsol": {"lengths_scaled_by": 1.0003, "ballistic_conductance_along": {"[110]": {"in_quanta_of_2e2_over_h": 3.84, "per_area_of_the_cross_section_per_fOhm_m2": 1.71, "the_bulk's_per_fOhm_m2": 1.03, "over_the_bulk's": 1.66, "quanta_with_the_chemical_potential_shifted_by_eV": {"-0.2": 2.87, "-0.1": 2.44, "+0.1": 4.32, "+0.2": 3.66}, "conductivity_over_the_bulk's_if_all_states_had_one_lifetime": 1.59}}, "density_of_states_at_the_chemical_potential_per_eV_and_atom_of_the_conductor": 0.733, "the_bulk's_density_of_states": 0.401, "work_function_eV": 4.11, "excess_energy_eV_per_atom": 1.617, "excess_energy_per_nominal_surface_J_m2": 2.6, "moments_in_the_atoms'_spheres_muB": "none"}, "RPBE": {"lengths_scaled_by": 1.0186, "ballistic_conductance_along": {"[110]": {"in_quanta_of_2e2_over_h": 3.79, "per_area_of_the_cross_section_per_fOhm_m2": 1.63, "the_bulk's_per_fOhm_m2": 0.997, "over_the_bulk's": 1.63, "quanta_with_the_chemical_potential_shifted_by_eV": {"-0.2": 2.88, "-0.1": 2.33, "+0.1": 4.07, "+0.2": 4.13}, "conductivity_over_the_bulk's_if_all_states_had_one_lifetime": 1.54}}, "density_of_states_at_the_chemical_potential_per_eV_and_atom_of_the_conductor": 0.778, "the_bulk's_density_of_states": 0.425, "work_function_eV": 3.99, "excess_energy_eV_per_atom": 1.325, "excess_energy_per_nominal_surface_J_m2": 2.05, "moments_in_the_atoms'_spheres_muB": "none"}}, "agreement_on_the_conductance_per_area": {"[110]": {"range_across_methods_as_percent_of_their_mean": 25, "it_is": "above the bulk's in every method"}}, "inside_the_wire": {"about": "In r²SCAN. The shares of the conductance along [110] weigh each state by its projections on the atoms' spheres, which favour d orbitals.", "a_bond_joins_atoms_of_the_ideal_cut_within_A": 2.97, "percent_of_the_bulk's_bonds_lost": 57, "mean_change_in_a_bond's_length_percent": -4.6, "widest_distance_across_between_nuclei_A": 3.8, "percent_of_atoms_that_lost_a_bond": 100, "percent_of_the_conductance_on_those": 100}, "structure_in_r²SCAN": {"repeat_A": [[4.0469, 0.0, 0.0]], "currents'_directions": {"[110]": [1.0, 0.0, 0.0]}, "atoms_A": [["Al", 2.023, 3.241, 7.465], ["Ni", 0.0, 3.364, 5.984], ["Al", 0.0, 5.232, 7.385], ["Ni", 2.023, 5.093, 6.116], ["Ni", 0.0, 3.191, 8.536], ["Al", 2.023, 3.129, 4.784]], "their_moments_muB": [0.02, 0.08, 0.0, 0.1, 0.19, 0.02]}, "notes_on_the_results": {"doubts": ["It has moments in r²SCAN, unlike the bulk in these runs. r²SCAN tends to overestimate a metal's moments, so they may be too large or spurious.", "The methods differ by over half on the largest moment, which is part of their spread.", "Its moments gain only 15 meV, on few k-points, and weren't checked on denser ones, which removed some such gains in other wires."]}, "run_times": ["r²SCAN relaxation of a bulk crystal, in VASP, 2 runs (2 atoms): 11 to 27 s each on 16 vCPUs (AMD EPYC).", "r²SCAN bands of a bulk crystal, in VASP (2 atoms): 209 s on 16 vCPUs (AMD EPYC).", "PBEsol relaxation of a bulk crystal, in VASP, 2 runs (2 atoms): 7 to 8 s each on 16 vCPUs (AMD EPYC).", "PBEsol bands of a bulk crystal, in VASP (2 atoms): 84 s on 16 vCPUs (AMD EPYC).", "RPBE relaxation of a bulk crystal, in VASP, 2 runs (2 atoms): 8 to 10 s each on 16 vCPUs (AMD EPYC).", "RPBE bands of a bulk crystal, in VASP (2 atoms): 85 s on 16 vCPUs (AMD EPYC).", "PBEsol relaxation of a wire, in VASP, 2 runs (6 atoms): 68 to 70 s each on 16 vCPUs (AMD EPYC, Intel Xeon).", "r²SCAN relaxation of a wire, in VASP, 2 runs (6 atoms): 163 to 166 s each on 16 vCPUs (AMD EPYC).", "r²SCAN single point of a wire, in VASP, 5 runs (6 atoms): 133 to 313 s each on 16 vCPUs (AMD EPYC, Intel Xeon).", "r²SCAN bands of a wire, in VASP (6 atoms): 593 s on 16 vCPUs (Intel Xeon).", "r²SCAN single point of a bulk crystal, in VASP (2 atoms): 70 s on 16 vCPUs (AMD EPYC).", "PBEsol bands of a wire, in VASP (6 atoms): 371 s on 16 vCPUs (Intel Xeon).", "PBEsol single point of a wire, in VASP (6 atoms): 54 s on 16 vCPUs (AMD EPYC).", "PBEsol single point of a bulk crystal, in VASP (2 atoms): 37 s on 16 vCPUs (AMD EPYC).", "RPBE bands of a wire, in VASP (6 atoms): 429 s on 16 vCPUs (Intel Xeon).", "RPBE single point of a wire, in VASP (6 atoms): 107 s on 16 vCPUs (AMD EPYC).", "RPBE single point of a bulk crystal, in VASP (2 atoms): 34 s on 16 vCPUs (AMD EPYC)."]}